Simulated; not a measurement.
{"material": "amorphous SiO₂/largely crystalline HfO₂ with an oxide layer of 75% Ac and 25% Sr", "family": "dipole layers between amorphous silica and largely crystalline hafnia", "design": {"dopant": "Ac", "codopant": "Sr", "share": 25}, "added_cations_1e14_per_cm2": {"Ac": 5.44, "Sr": 1.81}, "method": "Learned potentials made this structure. NEP89 quenched the two films, and PET-MAD relaxed them, and then, with every mass set to 25 u, melted the middle of the stack at 5000 K, held it at 3200 K for 4.5 ps, cooled it to 1400 K in 9 ps and then to 100 K, and relaxed it. r²SCAN at 500 eV (PAW, Γ point, dipole correction) then relaxed it for up to 12 steps, towards 0.12 eV/Å. Atoms tagged 0 stayed where the potentials put them, and those tagged 2 moved as one body. The undoped stacks' and crystalline oxides' values were calculated beforehand in the DFT code, with the same PAW files. A threshold shift is the vacuum step of a blank, which is the same stack with a layer of HfO₂, less this stack's.", "check_against_measurements": "This method missed its check: for six elements, differences between mean shifts were 0.32 V off, where 0.25 was allowed and predicting no change gives 0.44. That supports a large change's direction, and not its size. The other quantities are unchecked. No measured shift was compared for Ac. Measured with Sr alone, in other stacks: the most negative of five caps of unknown dose (Kirsch et al., Applied Physics Letters, 2008), whose shifts were 0.25 to 0.6 V in size (Sivasubramani et al., VLSI Symposium 2007).", "limits": "There is no silicon channel, gate metal or fixed charge, and the layer was put at the interface by hand. The potentials have no explicit long-range electrostatics. PET-MAD's energies favour large dipoles more than r²SCAN's do, so it probably exaggerates differences between layers. The slab's free faces can set its gap. The melt's height is fixed by an assumed volume for each oxide, which the added thickness mostly repeats.", "note": "This is one small glass. Its step scatters from glass to glass by 0.6 to 1.2 V, depending on the layer, so only the mean of many is a prediction. A state's shares are as the DFT code divides it among the atoms, and another division would give other shares.", "zero_of_the_shifts": "The blank only adds HfO₂ to HfO₂, which should shift nothing, yet its vacuum step lies 0.26 ± 0.05 V from that of the stack with no layer, for an unknown cause. So the zero of these shifts is unsure by about that much, and those from the blank were mostly more negative than the measured ones.", "threshold_shift_of_all_cells_V": {"mean": -0.721, "standard_error": 0.079, "cells": 128, "mean_from_the_stack_with_no_layer": -0.456}, "r2SCAN": {"vacuum_step_hafnia_less_silica_eV": -0.549, "slab_gap_eV": 4.328, "highest_filled_state_shares": {"O": 0.94, "Si": 0.0, "Hf": 0.02, "Ac": 0.03, "Sr": 0.0}, "lowest_empty_state_shares": {"O": 0.57, "Si": 0.02, "Hf": 0.32, "Ac": 0.06, "Sr": 0.02}, "threshold_shift_V": -0.336, "largest_force_left_eV_per_angstrom": 0.111, "dopants": {"Ac": {"effective_coordination_number": 5.42, "oxygen_bond_angstrom": 2.525, "share_of_its_oxygens_on_Si": 0.35, "share_of_its_oxygens_on_Hf": 0.73}, "Sr": {"effective_coordination_number": 5.1, "oxygen_bond_angstrom": 2.486, "share_of_its_oxygens_on_Si": 0.27, "share_of_its_oxygens_on_Hf": 0.82}}, "Si_O_Si_bridges": 42, "oxygens_on_one_Si": 12, "O_O_bonds": 0}, "structure_from_the_learned_potentials": {"cell_angstrom": [10.5, 10.5, 30.0], "elements": "O Si O O O O Si O O O Si O O Si O O Si Si Si O O Si O O O Si Si O Si O O O Si O O Si Si O O Si O Si O Si O O O O Si Si O O Si O O Si O O Si O O O O O O O Si O O O Si O O O Hf O O O O O Hf O O Hf O O Hf O O O Hf O O O Hf O O O Hf O Hf O O O O O O O O O O O Hf O O Hf Hf Hf O O Hf O O Hf Hf Hf Hf Hf Hf Hf O O O Hf Hf Hf O O O O O O Hf O O Ac O O Ac O Ac O Ac O O Ac Sr O O O O Sr Ac", "tags": "0100100010110011011101001011001101001001100010000001001000010111011011111122122211121122122121122121112221121222221121222221212221111111211112121111111111111111111", "positions_angstrom": [[7.891, 5.193, 6.522], [9.107, 1.128, 10.822], [6.822, 0.282, 8.252], [1.609, 0.13, 8.202], [2.813, 3.468, 12.182], [0.536, 1.276, 6.081], [8.693, 3.921, 7.186], [8.406, 7.182, 8.223], [4.302, 8.517, 12.373], [0.491, 7.145, 8.116], [9.271, 4.613, 10.269], [7.89, 1.758, 10.009], [2.058, 3.404, 5.572], [9.74, 7.282, 9.162], [9.561, 6.189, 10.322], [7.09, 8.979, 10.162], [4.563, 2.6, 8.461], [3.918, 8.769, 10.822], [1.586, 6.514, 16.99], [7.997, 4.377, 11.254], [5.439, 8.671, 7.955], [1.141, 8.098, 10.93], [3.94, 5.146, 5.434], [1.858, 6.798, 5.843], [3.12, 4.78, 9.835], [4.308, 0.776, 6.132], [7.78, 3.274, 12.414], [1.902, 2.119, 10.363], [6.03, 9.64, 9.106], [7.02, 7.79, 6.049], [6.528, 9.905, 12.678], [5.652, 8.295, 14.649], [7.302, 1.797, 8.518], [10.297, 8.528, 10.078], [4.41, 7.724, 5.688], [0.564, 7.515, 6.519], [7.619, 9.122, 11.702], [9.622, 7.086, 5.892], [4.414, 2.258, 5.383], [2.998, 3.362, 10.585], [2.344, 9.222, 10.83], [1.221, 1.483, 9.005], [6.127, 2.892, 8.558], [3.434, 6.524, 6.169], [8.118, 3.918, 13.851], [3.928, 3.719, 7.506], [5.436, 10.142, 5.775], [4.317, 1.161, 7.724], [8.194, 6.815, 6.643], [3.628, 3.622, 5.917], [8.135, 2.38, 7.234], [2.872, 6.174, 20.943], [0.884, 2.815, 6.501], [3.536, 6.479, 7.779], [10.295, 1.109, 9.738], [1.424, 10.497, 6.581], [8.848, 4.271, 8.747], [2.868, 0.084, 5.844], [5.616, 8.594, 6.338], [0.064, 3.873, 10.842], [0.703, 9.109, 6.262], [8.125, 7.825, 12.42], [9.141, 2.178, 12.152], [4.756, 9.953, 10.084], [10.112, 3.799, 6.413], [4.252, 2.538, 10.033], [3.139, 6.345, 9.38], [1.507, 2.741, 8.018], [6.414, 2.51, 12.478], [0.871, 7.861, 12.502], [5.236, 9.281, 13.497], [4.217, 7.34, 10.093], [5.849, 9.659, 17.421], [5.544, 4.86, 15.987], [10.059, 0.649, 23.087], [8.312, 10.032, 22.8], [0.426, 0.675, 18.278], [6.56, 9.71, 24.612], [8.31, 7.309, 22.608], [8.307, 2.059, 22.601], [9.576, 2.079, 17.487], [8.01, 5.943, 15.728], [5.983, 2.091, 15.706], [4.809, 8.563, 24.189], [9.894, 8.382, 20.107], [10.06, 0.697, 20.979], [1.308, 8.565, 24.193], [1.308, 4.786, 22.803], [5.054, 1.477, 18.641], [4.808, 10.033, 22.798], [8.308, 3.31, 24.187], [4.666, 4.041, 19.748], [8.309, 4.784, 22.801], [9.379, 3.218, 19.704], [7.284, 4.092, 15.713], [3.06, 2.018, 24.556], [3.063, 7.269, 24.565], [0.513, 4.262, 13.76], [6.559, 5.898, 23.092], [1.776, 2.8, 19.821], [1.337, 0.775, 20.058], [8.079, 0.875, 18.803], [4.806, 4.785, 22.801], [6.556, 7.27, 24.56], [6.558, 2.018, 24.554], [2.006, 9.243, 19.894], [8.487, 0.411, 16.464], [4.805, 7.31, 22.605], [1.885, 8.068, 16.67], [4.806, 2.059, 22.601], [10.055, 2.017, 24.56], [1.308, 10.034, 22.8], [3.058, 0.649, 23.086], [1.305, 7.312, 22.61], [0.315, 3.782, 17.646], [8.414, 1.721, 20.513], [8.31, 8.562, 24.191], [0.819, 2.854, 12.45], [3.057, 9.711, 24.613], [1.305, 2.061, 22.603], [4.807, 3.31, 24.186], [10.06, 9.709, 24.616], [10.056, 7.267, 24.569], [1.138, 7.482, 20.455], [10.058, 5.9, 23.094], [0.535, 4.328, 19.568], [1.307, 3.312, 24.189], [6.56, 0.647, 23.085], [3.057, 5.9, 23.093], [6.647, 0.942, 17.259], [3.294, 0.816, 20.865], [7.799, 3.057, 17.326], [6.456, 1.315, 20.958], [4.767, 5.902, 20.357], [8.022, 7.564, 20.344], [4.722, 2.198, 20.481], [6.558, 4.458, 24.614], [10.325, 5.798, 20.876], [6.746, 8.937, 20.561], [2.703, 2.867, 15.395], [4.773, 7.062, 18.824], [10.058, 4.457, 24.617], [1.08, 3.941, 15.703], [3.057, 4.458, 24.616], [1.09, 6.375, 18.619], [4.739, 9.409, 19.559], [2.59, 5.263, 16.768], [8.836, 10.256, 11.607], [9.489, 6.569, 13.882], [7.994, 7.543, 18.333], [4.468, 2.282, 13.831], [4.206, 10.451, 13.991], [1.798, 9.375, 14.184], [10.116, 8.934, 14.977], [1.782, 6.813, 10.156], [9.805, 8.95, 17.479], [4.102, 3.511, 17.314], [0.972, 1.016, 13.218], [0.405, 6.027, 15.929], [6.673, 6.02, 20.944], [10.212, 2.368, 15.635], [9.066, 0.547, 14.185], [6.108, 7.223, 16.666]]}, "structure_after_r2SCAN": {"cell_angstrom": [10.5, 10.5, 30.0], "elements": "O Si O O O O Si O O O Si O O Si O O Si Si Si O O Si O O O Si Si O Si O O O Si O O Si Si O O Si O Si O Si O O O O Si Si O O Si O O Si O O Si O O O O O O O Si O O O Si O O O Hf O O O O O Hf O O Hf O O Hf O O O Hf O O O Hf O O O Hf O Hf O O O O O O O O O O O Hf O O Hf Hf Hf O O Hf O O Hf Hf Hf Hf Hf Hf Hf O O O Hf Hf Hf O O O O O O Hf O O Ac O O Ac O Ac O Ac O O Ac Sr O O O O Sr Ac", "tags": "0100100010110011011101001011001101001001100010000001001000010111011011111122122211121122122121122121112221121222221121222221212221111111211112121111111111111111111", "positions_angstrom": [[7.891, 5.193, 6.522], [9.12, 1.19, 10.836], [6.822, 0.282, 8.252], [1.609, 0.13, 8.202], [2.843, 3.503, 12.171], [0.536, 1.276, 6.081], [8.693, 3.921, 7.186], [8.406, 7.182, 8.223], [4.255, 8.628, 12.371], [0.491, 7.145, 8.116], [9.283, 4.625, 10.264], [7.907, 1.787, 9.996], [2.058, 3.404, 5.572], [9.74, 7.282, 9.162], [9.582, 6.198, 10.316], [7.104, 9.005, 10.149], [4.563, 2.6, 8.461], [3.907, 8.818, 10.806], [1.746, 6.824, 16.983], [7.999, 4.404, 11.218], [5.439, 8.671, 7.955], [1.148, 8.156, 10.895], [3.94, 5.146, 5.434], [1.858, 6.798, 5.843], [3.123, 4.795, 9.829], [4.308, 0.776, 6.132], [7.807, 3.35, 12.424], [1.92, 2.125, 10.342], [6.03, 9.64, 9.106], [7.02, 7.79, 6.049], [6.523, 9.955, 12.635], [5.661, 8.351, 14.622], [7.302, 1.797, 8.518], [10.29, 8.553, 10.041], [4.41, 7.724, 5.688], [0.564, 7.515, 6.519], [7.633, 9.178, 11.693], [9.622, 7.086, 5.892], [4.414, 2.258, 5.383], [2.999, 3.371, 10.579], [2.341, 9.279, 10.73], [1.221, 1.483, 9.005], [6.127, 2.892, 8.558], [3.434, 6.524, 6.169], [8.16, 4.06, 13.82], [3.928, 3.719, 7.506], [5.436, 10.142, 5.775], [4.317, 1.161, 7.724], [8.194, 6.815, 6.643], [3.628, 3.622, 5.917], [8.135, 2.38, 7.234], [3.108, 6.569, 20.99], [0.884, 2.815, 6.501], [3.536, 6.479, 7.779], [10.297, 1.124, 9.731], [1.424, 10.497, 6.581], [8.848, 4.271, 8.747], [2.868, 0.084, 5.844], [5.616, 8.594, 6.338], [0.093, 3.898, 10.816], [0.703, 9.109, 6.262], [8.136, 7.868, 12.378], [9.164, 2.252, 12.15], [4.757, 9.988, 10.06], [10.112, 3.799, 6.413], [4.262, 2.559, 10.03], [3.144, 6.364, 9.394], [1.507, 2.741, 8.018], [6.457, 2.562, 12.487], [0.909, 7.962, 12.467], [5.249, 9.357, 13.488], [4.214, 7.374, 10.099], [6.074, 9.95, 17.443], [5.707, 5.051, 16.067], [10.288, 1.069, 23.123], [8.54, 10.453, 22.836], [0.668, 1.062, 18.299], [6.788, 10.131, 24.648], [8.539, 7.729, 22.644], [8.535, 2.479, 22.637], [9.757, 2.415, 17.53], [8.165, 6.085, 15.753], [6.196, 2.282, 15.712], [5.037, 8.983, 24.225], [10.117, 8.742, 20.191], [10.296, 1.095, 21.018], [1.536, 8.985, 24.229], [1.536, 5.206, 22.839], [5.277, 1.798, 18.694], [5.037, 10.454, 22.834], [8.536, 3.73, 24.223], [4.903, 4.395, 19.768], [8.538, 5.204, 22.836], [9.582, 3.582, 19.731], [7.42, 4.264, 15.738], [3.288, 2.438, 24.592], [3.292, 7.689, 24.601], [0.649, 4.502, 13.746], [6.787, 6.318, 23.128], [2.004, 3.181, 19.833], [1.552, 1.138, 20.073], [8.334, 1.197, 18.861], [5.035, 5.206, 22.837], [6.784, 7.69, 24.596], [6.786, 2.438, 24.59], [2.203, 9.61, 19.905], [8.721, 0.723, 16.527], [5.033, 7.73, 22.641], [2.001, 8.382, 16.632], [5.035, 2.479, 22.636], [10.284, 2.437, 24.595], [1.536, 10.454, 22.836], [3.287, 1.069, 23.122], [1.534, 7.732, 22.646], [0.539, 4.09, 17.674], [8.631, 2.081, 20.54], [8.538, 8.982, 24.227], [0.841, 3.011, 12.516], [3.286, 10.131, 24.649], [1.534, 2.482, 22.639], [5.036, 3.73, 24.222], [10.289, 10.129, 24.652], [10.284, 7.687, 24.605], [1.358, 7.837, 20.472], [10.286, 6.32, 23.13], [0.734, 4.683, 19.573], [1.535, 3.732, 24.225], [6.789, 1.067, 23.121], [3.286, 6.32, 23.129], [6.864, 1.23, 17.315], [3.507, 1.2, 20.911], [7.94, 3.327, 17.412], [6.678, 1.707, 21.002], [4.995, 6.238, 20.4], [8.237, 7.931, 20.37], [4.939, 2.568, 20.507], [6.786, 4.878, 24.65], [10.563, 6.163, 20.917], [6.988, 9.326, 20.6], [2.822, 3.168, 15.458], [4.993, 7.393, 18.886], [10.286, 4.878, 24.652], [1.211, 4.257, 15.71], [3.285, 4.878, 24.652], [1.271, 6.732, 18.622], [4.932, 9.771, 19.6], [2.785, 5.614, 16.771], [8.846, 10.318, 11.615], [9.579, 6.722, 13.878], [8.228, 7.851, 18.384], [4.535, 2.407, 13.898], [4.27, 10.551, 14.019], [1.887, 9.46, 14.196], [10.164, 9.133, 14.974], [1.784, 6.844, 10.154], [10.032, 9.261, 17.516], [4.211, 3.808, 17.367], [1.012, 1.215, 13.31], [0.571, 6.307, 15.938], [6.898, 6.397, 21.0], [10.26, 2.778, 15.647], [9.147, 0.718, 14.231], [6.302, 7.441, 16.705]]}, "run_times": ["melt and quench of 2 cells with the learned potential PET-MAD, 64 runs (163 atoms): 2,123 to 6,211 s each on 4 vCPUs (AMD EPYC, Intel Xeon).", "r²SCAN relaxation, 128 runs (163 atoms): 343 to 2,501 s each on 16 vCPUs (AMD EPYC, Intel Xeon).", "HSE06 single point, 4 runs (163 atoms): 776 to 2,224 s each on 16 vCPUs (AMD EPYC, Intel Xeon)."]}